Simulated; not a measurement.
{"formula": "B4C", "space_group": "Cm", "property": "a dopant's or impurity's charge states, levels and formation energy", "of": {"defect": "interstitial Au"}, "series": ["Guests between the atoms in B4C (Cm)", "Au between the atoms in different crystals"], "results": {"r²SCAN": {"method": {"name": "r²SCAN supercell at one k-point, searched from several starting structures in PBEsol, corrected for its size, and set against HSE06's band edges, with the energies of the states that are stable or nearly so from a larger supercell of 315 atoms", "program": "VASP 6.6.1 for the supercells and the alignment of the band edges, and our DFT code for the host's permittivities, gap in HSE06 and competing phases, with our own scripts for the search, the relaxations and the size correction", "known_error": "As it's run here, against 10 measured levels of interstitials (all in Si or Ge), this method was 0.08 eV off on average, or 7% of the gap (18% at worst), where guessing mid-gap is 27% off. Any that it didn't find in the gap (2) count as at its edge. That passed our mark. As it's run here, against 33 measured levels of 4d and 5d metals on a site (21 in Si or Ge), this method was 0.18 eV off on average, or 14% of the gap (35% at worst), and mostly too high, where guessing mid-gap is 26% off. Any that it didn't find in the gap (5) count as at its edge. That passed our mark. The tests of the method as it's run here weren't blind: the calculation, and our rules for which values count, were refined after results on those cases had been seen, though nothing was fitted to them. Formation energies were checked only for 8 interstitial 3d metals in Si, and were 0.43 eV (16%) from measured ones on average, and mostly too low.", "formation_energies": "They are VASP's, all lowered by 0.05 eV, which is our DFT code's difference from it on single points at a charge of +1, each with its own elements. That is because VASP's PAW files here are lighter. At a charge of −3 the shifted energy still lies about 0.19 eV above our DFT code's."}, "values": {"host_band_gap_in_HSE06_eV": 3.8, "stable_charges": null, "transition_levels": [{"charges": "+2/+1", "above_valence_band_eV": 0.03, "below_conduction_band_eV": 3.77}, {"charges": "+1/-1", "above_valence_band_eV": null, "below_conduction_band_eV": null}, {"charges": "-1/-2", "above_valence_band_eV": null, "below_conduction_band_eV": null}, {"charges": "-2/-3", "above_valence_band_eV": 2.65, "below_conduction_band_eV": 1.14}], "formation_energy_with_fermi_level_at_valence_band_top_eV": {"+3": 7.02, "+2": 6.76, "+1": 6.79, "0": 9.63, "-1": null, "-2": 14.45, "-3": 17.1, "-4": 21.5}, "formation_energy_with_fermi_level_in_mid_gap_eV": 8.69, "growth_for_these_energies": {"favours_the_defect": "most", "chemical_potentials_from_elements_at_0_K_eV": {"Au": 0.0}, "in_equilibrium_with": ["elemental Au"]}, "unpaired_electrons": {"+2": 1, "+1": 0, "-1": 0, "-2": 1, "-3": 0}}, "bader_charges": {"method": "Bader's partition of r²SCAN's density in our DFT code, on VASP's structures and spins, in units of e. They are usually much smaller than formal charges.", "by_the_cell's_charge": {"+2": {"guest": -0.16, "nearest_neighbours": [{"element": "B", "count": 7, "mean_charge": 0.21, "in_the_perfect_crystal": 0.34}, {"element": "C", "count": 1, "mean_charge": -2.49, "in_the_perfect_crystal": -2.66}]}, "+1": {"guest": -0.16, "nearest_neighbours": [{"element": "B", "count": 7, "mean_charge": 0.23, "in_the_perfect_crystal": 0.34}, {"element": "C", "count": 1, "mean_charge": -2.49, "in_the_perfect_crystal": -2.66}]}, "−2": {"guest": -0.66, "nearest_neighbours": [{"element": "B", "count": 7, "mean_charge": 0.51, "in_the_perfect_crystal": 0.66}]}, "−3": {"guest": -0.66, "nearest_neighbours": [{"element": "B", "count": 7, "mean_charge": 0.51, "in_the_perfect_crystal": 0.66}]}}}, "second_code": {"method": "Our DFT code repeated the stable states in r²SCAN as single points on VASP's structures and spins, with its own PAW files and its own energies of the elements. It then searched each for a lower electronic state, with the spin free and the atoms held. The structures, the band edges, any change in a larger supercell and any hydrogen-like estimate are taken from the first calculation, so those aren't checked.", "levels_above_valence_band": {"(+2/+1)": {"VASP_eV": 0.03, "dft_eV": 0.03, "difference_as_percent_of_the_gap": 0.1}, "(−2/−3)": {"VASP_eV": 2.65, "dft_eV": 2.6, "difference_as_percent_of_the_gap": -1.4}}, "formation_energy_from_the_elements_in_mid_gap": {"VASP_eV": 8.74, "dft_eV": 8.69, "difference_as_percent": -0.5}, "search_by_charge": {"+2": "It found no state more than 0.05 eV lower.", "+1": "It found no state more than 0.05 eV lower.", "−2": "It found no state more than 0.05 eV lower.", "−3": "It found no state more than 0.05 eV lower."}}, "g0w0": {"method": "Our DFT code ran G₀W₀ from r²SCAN, without spin–orbit coupling, on the host's own cell, with a k-mesh of 4×4×4, and on the defect's closed shells, with the supercell's 120 sites and one k-point. A closed shell's quasiparticle gives the level with the atoms held, and our own code corrects that for the cell's size, taking its charge as a point. VASP's energy of the relaxation that follows is added where an electron leaves, and subtracted where one arrives. A level that takes several electrons at once is the mean of its steps. These levels weren't converged in the cell's size or checked against measurements, and a d or f level can depend strongly on the functional from which G₀W₀ starts.", "host's_gap_eV": 4.06, "levels": {"(+2/+1)": {"r²SCAN's_level_as_percent_of_HSE06's_gap": 1, "G₀W₀'s_level_above_its_valence_band_eV": -0.15, "as_percent_of_its_gap": -4, "steps": [{"from_charge": 1, "to_charge": 2, "G₀W₀'s_level_with_the_atoms_held_eV": -0.31, "r²SCAN's_relaxation_energy_eV": 0.16, "change_in_a_larger_supercell_eV": 0.01}]}, "(−2/−3)": {"r²SCAN's_level_as_percent_of_HSE06's_gap": 70, "G₀W₀'s_level_above_its_valence_band_eV": 2.66, "as_percent_of_its_gap": 66, "steps": [{"from_charge": -3, "to_charge": -2, "G₀W₀'s_level_with_the_atoms_held_eV": 2.5, "change_in_a_larger_supercell_eV": -0.1}]}}}}, "HSE06": {"method": {"name": "HSE06 supercell at one k-point, with the atoms relaxed from where r²SCAN left them after a search in PBEsol, and corrected for its size, with r²SCAN's changes of energy in a larger supercell of 315 atoms", "program": "Our DFT code, after the semilocal runs in VASP 6.6.1, with our own scripts for the search, the relaxations and the size correction", "known_error": "As it's run here, against 9 measured levels of interstitials (all in Si or Ge), this method was 0.13 eV off on average, or 12% of the gap (28% at worst), where guessing mid-gap is 26% off. Any that it didn't find in the gap (2) count as at its edge. That missed our pass mark, since it lacked over a fifth of the levels. It gave no value for 1 more. As it's run here, against 33 measured levels of 4d and 5d metals on a site (21 in Si or Ge), this method was 0.12 eV off on average, or 10% of the gap (32% at worst), and mostly too high, where guessing mid-gap is 26% off. Any that it didn't find in the gap (6) count as at its edge. That passed our mark. The tests of the method as it's run here weren't blind: the calculation, and our rules for which values count, were refined after results on those cases had been seen, though nothing was fitted to them."}, "values": {"host_band_gap_eV": 3.81, "stable_charges": null, "transition_levels": [{"charges": "+1/-3", "above_valence_band_eV": null, "below_conduction_band_eV": null}]}}, "DD-RSH-CAM": {"method": {"name": "DD-RSH-CAM supercell at one k-point, with the atoms relaxed from where r²SCAN left them after a search in PBEsol, and corrected for its size, with r²SCAN's changes of energy in a larger supercell of 315 atoms", "program": "Our DFT code, after the semilocal runs in VASP 6.6.1, with our own scripts for the search, the relaxations and the size correction", "known_error": "As it's run here, against 9 measured levels of interstitials (all in Si or Ge), this method was 0.23 eV off on average, or 20% of the gap (54% at worst), and mostly too high, where guessing mid-gap is 26% off. Any that it didn't find in the gap (2) count as at its edge. That missed our pass mark, since it lacked over a fifth of the levels. It gave no value for 1 more. As it's run here, against 31 measured levels of 4d and 5d metals on a site (21 in Si or Ge), this method was 0.17 eV off on average, or 13% of the gap (32% at worst), and mostly too high, where guessing mid-gap is 25% off. Any that it didn't find in the gap (6) count as at its edge. That passed our mark. It gave no value for 2 more. The tests of the method as it's run here weren't blind: the calculation, and our rules for which values count, were refined after results on those cases had been seen, though nothing was fitted to them."}, "values": {"host_band_gap_eV": 4.02, "stable_charges": null, "transition_levels": [{"charges": "+1/-3", "above_valence_band_eV": null, "below_conduction_band_eV": null}]}}}, "formation_energy_from_the_elements_in_mid_gap": {"about": "The guest comes from its element at 0 K, and any atom that it replaces returns to its own, so no compound limits their chemical potentials. The Fermi level is in the middle of HSE06's gap, and each method has its own lowest charge there. The elements have r²SCAN's structures and magnetic orders in each method, but for weak moments and moves worth under 0.05 eV, and any change that r²SCAN found in a larger supercell is added in each. Unless it's noted otherwise, the r²SCAN and rev-vdW-DF2 values are VASP's, shifted by our DFT code's difference from it on single points in r²SCAN. The HSE06 value comes from the same code and supercells as its levels, with no dispersion forces. The rev-vdW-DF2 value comes from single points in VASP on r²SCAN's structures and spins, at each charge within 0.5 eV of the lowest in r²SCAN. HSE06's and rev-vdW-DF2's formation energies haven't been checked against measurements.", "r²SCAN": {"program": "VASP, shifted towards our DFT code", "charge": 1, "energy_eV": 8.69}, "HSE06": {"no_value": "It isn't settled in this method."}, "rev-vdW-DF2": {"program": "VASP, shifted towards our DFT code", "charge": 1, "energy_eV": 8.4}, "agreement": {"on_the_sign": "they agree", "spread_eV": 0.29, "spread_as_percent_of_the_mean_size": 3}}, "explaining_quantities": {"about": "These are for the first supercell, and the charges that came out stable, except those whose energy is only an estimate. Each functional relaxes from the last one's structure, and stops once it's predicted to gain under 8 meV more (16 in r²SCAN, after its first step), so distances may be a few hundredths of an Å off its own minimum, or still the last one's. One k-point can split bonds that should be equal, by as much as 6% for a soft centre in a narrow gap, and so a splitting of that size doesn't show a real distortion. A guest's move off its site may be false too. Orbitals are Kohn–Sham ones at the supercell's one k-point, which misses the band edges, and count from that functional's own valence-band top with no correction for the cell's charge, so they aren't transition levels. The nearest atoms needn't all be bonded.", "host_band_edges_on_r²SCAN's_structure_with_the_mean_potentials_aligned": {"r²SCAN": {"valence_band_top_eV": 0.0, "conduction_band_bottom_eV": 3.24}, "HSE06": {"valence_band_top_eV": -0.43, "conduction_band_bottom_eV": 3.37}}, "host_static_permittivity_in_r²SCAN_principal_values": [7.3, 8.0, 8.2], "r²SCAN": {"moments_and_shares": "within VASP's atomic spheres", "by_charge": {"+2": {"is_settled": false, "nearest_atoms_Å": {"B": [1.98, 1.98, 2.16, 2.18, 2.28, 2.29, 2.3], "C": [2.1]}, "largest_move_of_a_host_atom_Å": 0.45, "the_cell's_moment_μB": 1, "moment_on_the_guest_μB": 0.15, "highest_filled_orbital": {"eV": -0.03, "percent_on_the_guest": 18}, "lowest_empty_orbital": {"eV": 0.29, "percent_on_the_guest": 21}}, "+1": {"is_settled": false, "no_atom_moved_in_this_functional": true, "nearest_atoms_Å": {"B": [2.0, 2.0, 2.17, 2.18, 2.24, 2.26, 2.29], "C": [2.1]}, "largest_move_of_a_host_atom_Å": 0.42, "the_cell's_moment_μB": 0, "highest_filled_orbital": {"eV": 0.19, "percent_on_the_guest": 22}, "lowest_empty_orbital": {"eV": 3.11, "percent_on_the_guest": 4}}, "-3": {"is_settled": false, "nearest_atoms_Å": {"B": [1.91, 2.09, 2.14, 2.18, 2.18, 2.21, 2.3]}, "largest_move_of_a_host_atom_Å": 1.89, "the_cell's_moment_μB": 0, "highest_filled_orbital": {"eV": 1.11, "percent_on_the_guest": 18}, "lowest_empty_orbital": {"eV": 2.76, "percent_on_the_guest": 8}}}}, "HSE06": {"moments_and_shares": "Hirshfeld's and Voronoi's, in our DFT code", "by_charge": {"+1": {"is_settled": false, "nearest_atoms_Å": {"B": [2.0, 2.0, 2.17, 2.18, 2.24, 2.25, 2.29], "C": [2.08]}, "largest_move_of_a_host_atom_Å": 0.4, "the_cell's_moment_μB": 0, "highest_filled_orbital": {"eV": 0.16, "percent_on_the_guest": 15}, "lowest_empty_orbital": {"eV": 3.72, "percent_on_the_guest": 2}}, "-3": {"is_settled": false, "nearest_atoms_Å": {"B": [1.92, 2.09, 2.14, 2.16, 2.18, 2.2, 2.28]}, "largest_move_of_a_host_atom_Å": 1.89, "the_cell's_moment_μB": 0, "highest_filled_orbital": {"eV": 1.1, "percent_on_the_guest": 10}, "lowest_empty_orbital": {"eV": 3.33, "percent_on_the_guest": 4}}}}, "DD-RSH-CAM": {"moments_and_shares": "Hirshfeld's and Voronoi's, in our DFT code", "by_charge": {"+1": {"is_settled": false, "nearest_atoms_Å": {"B": [2.0, 2.0, 2.18, 2.18, 2.24, 2.25, 2.29], "C": [2.09]}, "largest_move_of_a_host_atom_Å": 0.4, "the_cell's_moment_μB": 0, "highest_filled_orbital": {"eV": 0.09, "percent_on_the_guest": 13}, "lowest_empty_orbital": {"eV": 3.93, "percent_on_the_guest": 1}}, "-3": {"is_settled": false, "nearest_atoms_Å": {"B": [1.92, 2.1, 2.14, 2.17, 2.18, 2.21, 2.3]}, "largest_move_of_a_host_atom_Å": 1.89, "the_cell's_moment_μB": 0, "highest_filled_orbital": {"eV": 1.11, "percent_on_the_guest": 10}, "lowest_empty_orbital": {"eV": 3.55, "percent_on_the_guest": 4}}}}}, "structure": {"host": {"relaxed_in": "r²SCAN", "relaxed_by": "our DFT code", "cell": {"a": 8.752, "b": 5.594, "c": 5.045, "beta": 118.81}, "sites": [["B", "2a", 0, 0, 0], ["B", "2a", 0.1853, 0, 0.6569], ["B", "2a", 0.3835, 0, 0.6313], ["B", "2a", 0.694, 0, 0.8085], ["B", "4b", 0.0249, 0.1624, 0.324], ["B", "4b", 0.1327, 0.2567, 0.1186], ["B", "4b", 0.251, 0.2543, 0.5142], ["B", "4b", 0.3567, 0.1609, 0.3041], ["C", "2a", 0.1965, 0, 0.9944], ["C", "2a", 0.5729, 0, 0.9234], ["C", "2a", 0.8176, 0, 0.701]], "starting_structure": "a calculated one from the Alexandria database"}, "defect_in_r²SCAN": {"supercell_vectors_Å": [[-4.862, 0.0, 8.841], [-8.752, -5.594, 0.0], [8.752, -5.594, 0.0]], "the_16_nearest_atoms_from_the_guest_by_charge_Å": {"+2, not settled": [["B", 1.41, -1.3, -0.48], ["B", 1.41, 1.32, -0.47], ["C", -1.57, 0.02, 1.4], ["B", -0.17, -2.09, -0.51], ["B", -0.16, 2.11, -0.5], ["B", 1.95, 0.02, 1.18], ["B", -1.71, -1.44, 0.51], ["B", -1.7, 1.47, 0.52], ["B", -1.74, -1.38, -1.31], ["B", -1.74, 1.41, -1.31], ["B", 1.88, 0.01, -1.84], ["B", -0.64, 0.01, 2.69], ["C", -1.73, 0.02, -2.16], ["B", -0.41, 0.01, -2.76], ["C", 1.15, 0.02, 2.63], ["B", -0.77, -2.84, 1.01]], "+1, not settled": [["B", 1.48, 1.27, -0.46], ["B", 1.49, -1.26, -0.47], ["C", -1.53, 0.02, 1.44], ["B", -0.05, -2.11, -0.51], ["B", -0.06, 2.12, -0.5], ["B", -1.65, -1.43, 0.53], ["B", -1.64, 1.46, 0.53], ["B", 1.99, 0.01, 1.14], ["B", -1.66, -1.38, -1.29], ["B", -1.65, 1.4, -1.29], ["B", 1.96, 0.01, -1.8], ["C", -1.67, 0.02, -2.16], ["B", -0.33, 0.01, -2.72], ["B", -0.56, 0.01, 2.7], ["C", 1.22, 0.02, 2.62], ["B", -0.69, -2.84, 1.0]], "-2, not settled": [["B", 1.56, 1.09, -0.14], ["B", -1.05, -1.11, 1.44], ["B", -0.88, -0.46, -1.92], ["B", -1.96, 0.41, 0.82], ["B", 1.27, -0.84, 1.61], ["B", -0.38, -2.19, -0.14], ["B", -1.98, 0.52, -1.03], ["B", -0.52, 1.25, -2.24], ["C", -0.8, -1.93, -1.67], ["C", 0.09, -1.06, 2.54], ["C", -1.53, 1.81, 1.55], ["B", 1.93, 1.88, 1.33], ["B", 2.91, 0.42, 0.67], ["B", 2.78, 0.43, -1.1], ["B", 1.27, 2.77, -0.17], ["B", 1.84, 1.84, -1.65]], "-3, not settled": [["B", 1.46, 1.22, -0.1], ["B", -1.08, -1.04, 1.47], ["B", 1.17, -0.74, 1.64], ["B", -0.47, -2.13, -0.02], ["B", -0.96, -0.37, -1.92], ["B", -1.97, 0.51, 0.85], ["B", -1.99, 0.63, -0.98], ["C", -0.88, -1.81, -1.58], ["B", -0.57, 1.33, -2.11], ["C", 0.04, -0.96, 2.61], ["C", -1.58, 1.91, 1.6], ["B", 2.7, 0.55, -1.04], ["B", 2.82, 0.54, 0.72], ["B", 1.85, 1.99, 1.37], ["B", 1.05, -2.88, -0.02], ["B", 1.78, 1.97, -1.6]]}}}, "notes": {"on all the methods": ["Charges from +4 to −5 were calculated, in a supercell of 120 atoms whose images lie 10.1 Å apart. There, at one mean-value k-point, away from Γ, VASP relaxed 298 defect structures with PBEsol, and then, with r²SCAN, the best at each charge that the defect held. A relaxation stops, often at its first step in the second functional, once it is predicted to gain under 4 meV more in the first or 8 meV in the second (16 after its first step), and that gain is counted. One that runs out of steps may have up to 50 meV left. The size correction (after Kumagai and Oba) uses a static permittivity of 7.3 to 8.2 by axis. Of the structures in PBEsol, 192 began from random places, at charges of +3, +2, +1, 0, −1, −2, −3 and −4, and two of these came to no usable end. An earlier best structure at each such charge was also relaxed further in PBEsol, towards a tolerance of 0.2 meV. Where PBEsol left other forms near the best there, the lowest few were relaxed in r²SCAN too. Last, eight in PBEsol began from the best structure of a nearby charge. That stage, with its finds carried to nearby charges, lowered the first supercell's own state by 0.18 eV at 0, 1.09 eV at −2, 1.62 eV at −3 and 1.35 eV at −4. Its best at −5 was so far from stable in PBEsol that it was taken no further.", "Only its likeliest places and some random ones were calculated, so a lower one may have been missed.", "A guest that takes a host atom's site, and leaves that atom between the others, can count as this defect too, but the search often misses such forms. The values aren't compared with those of the two as separate defects, which may cost less.", "Only the nearest neighbours are listed, so longer bonds may be left out.", "Every value leaves out spin–orbit coupling, which in r²SCAN hardly changes the host's gap. It is strong in the 5d shell of Au, so any level or spin that involves that shell is less sure.", "The host was relaxed with its symmetry kept. On a coarser k-mesh that both codes took, VASP's gap with the supercell's PAW files differs from our DFT code's in HSE06 by −0.003 eV (−0.1%), and in DD-RSH-CAM by −0.001 eV (+0.0%).", "DD-RSH-CAM's share of exact exchange comes from the electronic permittivity in r²SCAN, and wasn't made self-consistent. Fitted to the screening in the random-phase approximation on r²SCAN's bands, its inverse range is 1.51 Å⁻¹.", "The search can still miss a lower structure. In 91 settled defects of a random sample, twelve further random starting structures at each charge that they held lowered the least energy at some Fermi level by over 0.1 eV in 11, in r²SCAN's first supercell. The median of those falls was 0.4 eV (17% of the gap), and the largest 1.9 eV. Counting unstable charges too, 27 of 424 states fell by over 0.1 eV. This record's search had one more round than was tested there, and how often that still misses a structure wasn't measured.", "At a charge of 0, the search's last stage replaced its earlier state, for a gain of under 0.5 eV. That earlier state could still be the lower in a larger supercell or a hybrid.", "To scale any error here, 0.1 eV is 2.6% of this crystal's gap in HSE06. The tests and other runs of ours that the methods' notes cite mostly used earlier builds of the programs."], "on r²SCAN": ["Aligned by the mean electrostatic potential, HSE06's valence-band top lies 0.43 eV below r²SCAN's, and its conduction-band bottom 0.13 eV above r²SCAN's, whose gap is 3.24 eV with the supercell's settings. Unless it is said below, a deep level stays put while those edges move, so its depth changes by that edge's shift.", "With r²SCAN, VASP also relaxed the states that are stable or nearly so in a larger supercell, of 315 atoms whose images lie 13.3 Å apart, and corrected them likewise. That changed their energies by +0.19 eV at +3, −0.16 eV at +2, −0.15 eV at +1, −0.12 eV at 0, +0.08 eV at −1, −0.40 eV at −2 and −0.50 eV at −3. The results include those changes, while the structures and the relaxation that follows a capture are the first cell's. Any other charge takes the change of the nearest one that was repeated. Counting from the valence-band top, the first cell alone gave (+3/+1) at 0.06 eV; (+1/−2) at 2.64 eV; (−2/−3) at 2.75 eV. Not all of that is settled. A still larger cell might move the formation energy by up to as much again, either way.", "At a charge of +2, with one unpaired electron and 36% of the atoms' spin on one Au and two B, it has 7 B at 1.98 to 2.30 Å and 1 C at 2.10 Å.", "At a charge of +3 it or the atoms near it can rearrange, but the best such structure that was found misses being stable by 0.25 eV where it comes nearest: it has 2 C at 2.05 to 2.09 Å and 8 B at 2.11 to 2.44 Å, and one B atom has moved 1.3 Å away from it.", "The following capture's numbers are only for information, and aren't settled, since the energy of one of its two charges isn't. At a charge of −2 the defect can capture a hole from the valence-band top, which frees 2.10 eV. The atoms then rearrange, by 25.3 amu^½ Å in mass-weighted distance, and give 0.49 eV to phonons, so the emission peaks at 1.61 eV. Of that relaxation, 0.07 eV is the correction for the cell's size, mostly for the ions' polarisation beyond it. The motion and its forces are only those within the cell. An atom moves by 1.5 Å or more, even to the nearest copy of the final structure. Any error in HSE06's gap passes into these energies. So this capture's relaxation probably includes a step from one well to another, which one pair of parabolas doesn't describe, and no phonon energy, Huang–Rhys factor, barrier or width is given. This capture is at the level (−1/−2), 2.10 eV above the valence-band top and 1.70 eV below the conduction-band bottom. That isn't among the levels above, since the state at a charge of −1 misses being stable by 0.45 eV where it comes nearest.", "Where Au has a partly filled d or f shell, its levels are less sure, since r²SCAN misplaces such a shell. That near the valence-band top, and at so high a charge, (+2/+1) may not lie in the gap at all, given the error of the correction for the cell's size.", "The closed shell at a charge of −1 came out unstable beside a stable open one, from whose structure it may not have been started. So a lower form or spin of it may have been missed, and its energy and levels aren't settled.", "These numbers aren't settled, and are only for information. The charges that came out stable are +2, +1, −2 and −3. With the Fermi level at the valence-band top, the formation energy came out at 12.35 eV at a charge of −1. Counted from the valence-band top, the runs put the level (+1/−2) at 2.55 eV.", "With the Fermi level at the valence-band top, the formation energy is 8.67 eV at a charge of +4. By these runs that charge is never stable, and in a larger cell the defect may not keep it.", "The size correction reaches 2.7 eV in the first supercell, so the energy at a charge of +3, +2 and −4 is less sure. The level (+2/+1) lies inside r²SCAN's own valence band, and would leave the gap if it moved with that edge to HSE06's. HSE06 often makes so wide a gap too narrow, by a few tenths of an eV or, in the widest, by over 2 eV, so levels may lie further from one edge or both than is given, and one just inside the true gap may be missed. The edges' error also passes into the formation energies of charged states, and of those with a shallow or localised carrier.", "The chemical potentials rest on energies at 0 K in r²SCAN, by our DFT code, of the elements, the host and any competing phases, each relaxed within its symmetry and searched for lower magnetic states in small cells. Those phases were picked from lists of known and predicted crystals by earlier calculations and learned potentials' estimates, so one may have been missed. Unmeasured cells that seem to be only the host with a little of the guest weren't counted.", "At a charge of −2 and −3 it has in effect taken one B's site in the first supercell, so the atom without a site is the host's."], "on HSE06": ["Our DFT code then relaxed the perfect cell and nine of the defect's structures in HSE06, on the same lattice. The perfect cell's atoms hardly moved. The valence-band top and the gap of 3.81 eV are HSE06's by our DFT code for the crystal's own cell, whose atoms were relaxed likewise, but on a k-mesh and with its symmetry kept. That widened the gap by 0.01 eV.", "The study in r²SCAN has these doubts. The closed shell at a charge of −1 came out unstable beside a stable open one, from whose structure it may not have been started. So a lower form or spin of it may have been missed, and its energy and levels aren't settled. The hybrid started only from its structures, so a level beside a charge of −1 isn't settled here either.", "At each structure's end our DFT code searched for a lower electronic state, with the net spin free. The atoms were held in that search, so it can miss a state that is lower only once they have moved. For the states that count it found none more than 0.03 eV lower.", "With r²SCAN, VASP also relaxed the states that are stable or nearly so in a larger supercell, of 315 atoms whose images lie 13.3 Å apart, and corrected them likewise. That changed their energies by +0.19 eV at +3, −0.16 eV at +2, −0.15 eV at +1, −0.12 eV at 0, +0.08 eV at −1, −0.40 eV at −2 and −0.50 eV at −3. HSE06 wasn't run in that cell, and its energies at those charges are given the same changes. Any other charge takes the change of the nearest one that was repeated.", "As the Fermi level rises through the gap, the defect's charge seems to go from +1 to −3. (+1/−3) isn't settled, and came out 2.50 eV above the valence-band top and 1.30 eV below the conduction-band bottom. It takes more than one electron at once (negative U), and there the charge 0 lies 0.37 eV higher, −1 lies 0.54 eV higher and −2 lies 0.08 eV higher.", "Counting from the valence-band top, the study from r²SCAN's energies, in HSE06's gap of 3.80 eV on r²SCAN's structure, has (+2/+1) at 0.03 eV; (+1/−2) at 2.55 eV; (−2/−3) at 2.66 eV. Not all of that study's levels are settled.", "At a charge of −3, it has 7 B at 1.92 to 2.28 Å, and one B atom has moved 1.9 Å away from it.", "At a charge of +3 it can rearrange, but the best such structure that was found misses being stable by 0.46 eV where it comes nearest: it has 2 C at 2.03 to 2.06 Å and 8 B at 2.11 to 2.42 Å, and one B atom has moved 1.3 Å away from it.", "The defect's own relaxation in HSE06 gained 0.03 eV at +4, 0.03 eV at +3, 0.01 eV at +2, 0.01 eV at +1, 0.01 eV at 0, 0.01 eV at −1, 0.02 eV at −2, 0.02 eV at −3 and 0.02 eV at −4.", "The following capture's numbers are only for information, and aren't settled, since one of its two states isn't counted as stable. At a charge of −3 the defect can capture a hole from the valence-band top, which frees 2.43 eV. Of that relaxation, 0.03 eV is the correction for the cell's size, mostly for the ions' polarisation beyond it. The motion and its forces are only those within the cell. By the forces that set off that motion, the phonons' mean energy is 74 meV, and so the Huang–Rhys factor is 3.6. That makes the band 0.33 eV wide at half its height in the cold, and 0.35 eV at 300 K. The two states' parabolas cross 4.4 eV up, which is the classical barrier to capture without light. Any error in HSE06's gap passes into these energies. This capture is at the level (−2/−3), 2.43 eV above the valence-band top and 1.38 eV below the conduction-band bottom. That isn't among the levels above, since the state at a charge of −2 misses being stable by 0.08 eV where it comes nearest.", "Where Au has a partly filled d or f shell, its levels are less sure, since its starting structures and spins come from semilocal functionals, and a hybrid too can misplace such a shell.", "HSE06 often makes so wide a gap too narrow, by a few tenths of an eV or, in the widest, by over 2 eV, so levels may lie further from one edge or both than is given, and one just inside the true gap may be missed.", "At a charge of −3 it has in effect taken one B's site in the first supercell, so the atom without a site is the host's."], "on DD-RSH-CAM": ["Our DFT code then relaxed the perfect cell and nine of the defect's structures in DD-RSH-CAM, on the same lattice. The perfect cell's atoms hardly moved. The valence-band top and the gap of 4.02 eV are DD-RSH-CAM's by our DFT code for the crystal's own cell, whose atoms were relaxed likewise, but on a k-mesh and with its symmetry kept. That narrowed the gap by 0.01 eV. DD-RSH-CAM's share of exact exchange falls from 100% at short range to 15% at long range, which is the inverse of the crystal's electronic permittivity, and is half way between at 0.3 Å.", "The study in r²SCAN has these doubts. The closed shell at a charge of −1 came out unstable beside a stable open one, from whose structure it may not have been started. So a lower form or spin of it may have been missed, and its energy and levels aren't settled. The hybrid started only from its structures, so a level beside a charge of −1 isn't settled here either.", "At each structure's end our DFT code searched for a lower electronic state, with the net spin free. The atoms were held in that search, so it can miss a state that is lower only once they have moved. For the states that count it found none more than 0.03 eV lower.", "With r²SCAN, VASP also relaxed the states that are stable or nearly so in a larger supercell, of 315 atoms whose images lie 13.3 Å apart, and corrected them likewise. That changed their energies by +0.19 eV at +3, −0.16 eV at +2, −0.15 eV at +1, −0.12 eV at 0, +0.08 eV at −1, −0.40 eV at −2 and −0.50 eV at −3. DD-RSH-CAM wasn't run in that cell, and its energies at those charges are given the same changes. Any other charge takes the change of the nearest one that was repeated.", "As the Fermi level rises through the gap, the defect's charge seems to go from +1 to −3. (+1/−3) isn't settled, and came out 2.65 eV above the valence-band top and 1.37 eV below the conduction-band bottom. It takes more than one electron at once (negative U), and there the charge 0 lies 0.30 eV higher, −1 lies 0.47 eV higher and −2 lies 0.09 eV higher.", "Counting from the valence-band top, the study from r²SCAN's energies, in HSE06's gap of 3.8 eV, has (+2/+1) at 0.03 eV; (+1/−2) at 2.55 eV; (−2/−3) at 2.66 eV. That puts (+2/+1) 3.77 eV, (+1/−2) 1.25 eV and (−2/−3) 1.14 eV below HSE06's conduction-band bottom. Not all of that study's levels are settled.", "At a charge of −3, it has 7 B at 1.92 to 2.30 Å, and one B atom has moved 1.9 Å away from it.", "At a charge of +3 it can rearrange, but the best such structure that was found misses being stable by 0.27 eV where it comes nearest: it has 2 C at 2.03 to 2.07 Å and 8 B at 2.11 to 2.42 Å, and one B atom has moved 1.3 Å away from it.", "The defect's own relaxation in DD-RSH-CAM gained 0.02 eV at +4, 0.03 eV at +3, 0.01 eV at +2, 0.01 eV at +1, 0.01 eV at 0, 0.01 eV at −1, 0.02 eV at −2, 0.02 eV at −3 and 0.02 eV at −4.", "The following capture's numbers are only for information, and aren't settled, since one of its two states isn't counted as stable. At a charge of −3 the defect can capture a hole from the valence-band top, which frees 2.56 eV. The atoms then move, by 2.1 amu^½ Å in mass-weighted distance, and give 0.26 eV to phonons, so the emission peaks at 2.30 eV. Of that relaxation, 0.04 eV is the correction for the cell's size, mostly for the ions' polarisation beyond it. The motion and its forces are only those within the cell. By the forces that set off that motion, the phonons' mean energy is 74 meV, and so the Huang–Rhys factor is 3.5. That makes the band 0.33 eV wide at half its height in the cold, and 0.35 eV at 300 K. The two states' parabolas cross 5.1 eV up, which is the classical barrier to capture without light. Any error in DD-RSH-CAM's gap passes into these energies. This capture is at the level (−2/−3), 2.56 eV above the valence-band top and 1.46 eV below the conduction-band bottom. That isn't among the levels above, since the state at a charge of −2 misses being stable by 0.09 eV where it comes nearest.", "Where Au has a partly filled d or f shell, its levels are less sure, since its starting structures and spins come from semilocal functionals, and a hybrid too can misplace such a shell.", "At a charge of −3 it has in effect taken one B's site in the first supercell, so the atom without a site is the host's."]}, "run_times": ["HSE06 single point, with a search for lower states, in our DFT code, 2 runs (120 to 121 atoms): 161 to 527 s each on 8 vCPUs (AMD EPYC, Intel Xeon).", "HSE06 relaxation, with a search for lower states, in our DFT code, 10 runs (120 to 121 atoms): 82 to 547 s each on 8 vCPUs (AMD EPYC, Intel Xeon).", "HSE06 band edges of the host in our DFT code (15 atoms): 17 s on 16 vCPUs (AMD EPYC).", "HSE06 relaxation of the host's own cell in our DFT code (15 atoms): 28 s on 8 vCPUs (AMD EPYC).", "HSE06 band edges of the host in our DFT code (15 atoms): 174 s on 8 vCPUs (Intel Xeon).", "DD-RSH-CAM single point, with a search for lower states, in our DFT code, 2 runs (120 to 121 atoms): 174 to 854 s each on 8 vCPUs (AMD EPYC, Intel Xeon).", "DD-RSH-CAM relaxation, with a search for lower states, in our DFT code, 10 runs (120 to 121 atoms): 95 to 1,271 s each on 8 vCPUs (AMD EPYC, Intel Xeon).", "DD-RSH-CAM band edges of the host in our DFT code (15 atoms): 22 s on 16 vCPUs (AMD EPYC).", "DD-RSH-CAM relaxation of the host's own cell in our DFT code (15 atoms): 44 s on 8 vCPUs (AMD EPYC).", "DD-RSH-CAM band edges of the host in our DFT code (15 atoms): 63 s on 8 vCPUs (AMD EPYC).", "HSE06 single point of a reference in our DFT code (1 atoms): 13 s on 8 vCPUs (AMD EPYC).", "r²SCAN single point, with a search for lower states, in our DFT code, 5 runs (120 to 121 atoms): 42 to 116 s each on 8 vCPUs (AMD EPYC, Intel Xeon).", "r²SCAN single point of a reference in our DFT code (1 atoms): 3 s on 8 vCPUs (AMD EPYC).", "G₀W₀ of the host in our DFT code (15 atoms): 17 s on 16 vCPUs (AMD EPYC).", "G₀W₀ of a doped supercell in our DFT code, 3 runs (121 atoms): 36 to 44 s each on 16 vCPUs (AMD EPYC)."]}